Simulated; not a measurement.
{"material": "amorphous SiO₂/largely crystalline HfO₂ with an oxide layer of Ra, at 3.6×10¹⁴ cations/cm²", "family": "thinner and thicker dipole layers between amorphous silica and largely crystalline hafnia", "design": {"dopant": "Ra", "codopant": null, "share": 50, "cations": 4}, "added_cations_1e14_per_cm2": {"Ra": 3.63}, "method": "Learned potentials made this structure. NEP89 quenched the two films, and PET-MAD relaxed them, and then, with every mass set to 25 u, melted the middle of the stack at 5000 K, held it at 3200 K for 4.5 ps, cooled it to 1400 K in 9 ps and then to 100 K, and relaxed it. r²SCAN at 500 eV (PAW, Γ point, dipole correction) then relaxed it for up to 12 steps, towards 0.12 eV/Å. Atoms tagged 0 stayed where the potentials put them, and those tagged 2 moved as one body. The undoped stacks' and crystalline oxides' values were calculated beforehand in the DFT code, with the same PAW files. A threshold shift is the vacuum step of a blank, which is the same stack with a layer of HfO₂, less this stack's. The blank's layer has as many cations as this one. What HSE06 adds to the blank is taken from a blank with eight. No cell was tested for whether bonds still join the silica to the hafnia.", "check_against_measurements": "At this dose the method failed its check. With La, Al and Y, mean shifts from the blank were 0.165 V off, where predicting no shift gives 0.166, though the three came out in the measured order. From the stack with no layer, which wasn't the check's zero, they were 0.05 V off. The measured values were interpolated or scaled from other doses, and the other elements and quantities are unchecked at this one. No measured shift was compared for Ra.", "limits": "There is no silicon channel, gate metal or fixed charge, and the layer was put at the interface by hand. The potentials have no explicit long-range electrostatics. PET-MAD's energies favour large dipoles more than r²SCAN's do, so it probably exaggerates differences between layers. The slab's free faces can set its gap. The melt's height is fixed by an assumed volume for each oxide, which the added thickness mostly repeats.", "note": "This is one small glass. Its step scatters from glass to glass by 0.6 to 1.2 V, depending on the layer, so only the mean of many is a prediction. A state's shares are as the DFT code divides it among the atoms, and another division would give other shares.", "zero_of_the_shifts": "The blank only adds HfO₂ to HfO₂, which should shift nothing, yet its vacuum step lies 0.21 ± 0.05 V from that of the stack with no layer, for an unknown cause. So the zero of these shifts is unsure by about that much, and those from the blank were mostly more negative than the measured ones.", "threshold_shift_of_all_cells_V": {"mean": -0.875, "standard_error": 0.082, "cells": 128, "mean_from_the_stack_with_no_layer": -0.662}, "r2SCAN": {"vacuum_step_hafnia_less_silica_eV": -1.659, "slab_gap_eV": 3.787, "highest_filled_state_shares": {"Si": 0.03, "O": 0.95, "Hf": 0.02, "Ra": 0.0}, "lowest_empty_state_shares": {"Si": 0.0, "O": 0.43, "Hf": 0.56, "Ra": 0.01}, "threshold_shift_V": 0.648, "largest_force_left_eV_per_angstrom": 0.046, "dopants": {"Ra": {"effective_coordination_number": 7.12, "oxygen_bond_angstrom": 2.933, "share_of_its_oxygens_on_Si": 0.29, "share_of_its_oxygens_on_Hf": 0.89}}, "Si_O_Si_bridges": 44, "oxygens_on_one_Si": 9, "O_O_bonds": 0}, "structure_from_the_learned_potentials": {"cell_angstrom": [10.5, 10.5, 28.0], "elements": "Si O Si Si Si O O O O Si O O Si O O O O O Si O O Si O O Si Si O Si O Si O O O O Si O O Si O Si O O O Si Si O Si Si Si O Si O O O Si O O O O O O O O Si O O O O O Si O O Hf O Hf O O O O O O Hf O O O Hf Hf O Hf O O Hf Hf Hf O O Hf O Hf O O Hf Hf Hf O Hf O O O Hf O O Hf Hf Hf O O O O O O Hf O O Hf O O O O O O O O O O Hf O O Hf Hf O O O O Ra Ra O Ra O O O Ra", "tags": "00001001110001000001110011011001110110111000011011000011100110111100100022121212221221212222211121112112212222112212212112211122222111111211111111111111", "positions_angstrom": [[8.664, 9.329, 6.122], [10.185, 8.838, 6.061], [7.684, 6.596, 5.975], [7.259, 2.282, 8.401], [8.938, 8.394, 11.08], [2.057, 10.131, 6.043], [5.978, 1.662, 7.607], [2.821, 5.461, 11.347], [3.188, 7.863, 11.774], [2.77, 2.363, 8.981], [9.453, 3.037, 5.128], [3.985, 9.291, 7.518], [4.941, 5.082, 6.148], [10.236, 0.069, 9.288], [10.035, 4.465, 7.377], [1.264, 8.725, 8.107], [8.048, 9.364, 7.642], [1.68, 3.224, 8.174], [7.469, 8.053, 8.442], [3.675, 10.318, 12.468], [3.727, 7.261, 9.459], [2.785, 0.432, 13.711], [6.226, 5.941, 5.632], [8.746, 0.332, 5.512], [5.215, 4.376, 9.097], [4.041, 6.551, 10.971], [8.416, 2.32, 7.286], [9.201, 0.741, 10.352], [4.128, 3.17, 9.228], [5.539, 1.998, 6.062], [4.389, 0.881, 5.791], [9.428, 9.402, 14.628], [10.389, 8.205, 10.384], [7.921, 1.438, 9.655], [3.386, 0.126, 6.833], [2.149, 1.944, 10.424], [0.6, 4.94, 9.843], [2.026, 5.938, 5.996], [8.677, 10.02, 11.338], [3.318, 9.336, 11.2], [6.711, 3.683, 9.006], [6.88, 1.986, 5.139], [7.811, 8.13, 5.374], [4.512, 8.522, 8.82], [0.859, 4.606, 8.291], [10.084, 1.752, 11.286], [1.139, 2.099, 11.662], [1.22, 8.806, 6.485], [1.276, 5.067, 11.306], [5.102, 5.317, 10.369], [9.922, 4.499, 5.748], [8.8, 5.603, 5.353], [1.813, 5.718, 7.597], [5.887, 7.891, 8.301], [8.928, 10.339, 15.809], [1.195, 3.646, 12.128], [0.323, 5.975, 12.214], [4.932, 5.23, 7.752], [3.539, 5.602, 5.53], [1.95, 9.788, 10.458], [3.825, 1.37, 14.534], [0.9, 5.006, 5.232], [4.57, 9.544, 10.134], [0.742, 9.296, 9.515], [7.816, 7.992, 9.995], [9.49, 1.402, 15.608], [4.967, 3.49, 5.838], [1.839, 7.519, 5.743], [1.593, 1.302, 12.998], [8.409, 1.913, 5.715], [7.998, 6.759, 7.59], [3.024, 1.074, 8.076], [6.086, 5.381, 21.346], [7.198, 3.631, 21.055], [3.457, 0.089, 18.769], [9.919, 0.128, 20.858], [8.701, 6.775, 17.851], [7.528, 1.882, 22.869], [6.418, 7.016, 14.768], [4.719, 1.878, 22.821], [9.918, 3.624, 20.854], [3.422, 0.128, 22.444], [4.676, 3.329, 16.747], [1.949, 0.127, 21.052], [7.199, 0.133, 21.056], [0.79, 8.664, 15.618], [0.834, 1.878, 21.335], [1.876, 7.401, 16.799], [0.836, 8.878, 21.337], [2.277, 8.879, 22.867], [2.277, 1.881, 22.861], [8.674, 3.628, 22.442], [0.836, 5.377, 21.336], [9.469, 6.074, 13.56], [7.199, 3.541, 15.931], [9.947, 4.349, 14.61], [6.087, 8.882, 21.344], [6.898, 1.824, 13.941], [9.248, 8.13, 18.986], [8.583, 7.604, 12.433], [4.67, 0.131, 20.861], [2.212, 7.091, 18.701], [1.884, 3.649, 18.754], [8.673, 0.13, 22.444], [7.53, 5.379, 22.872], [5.346, 2.649, 15.025], [9.971, 1.879, 22.814], [4.72, 5.38, 22.82], [1.948, 7.128, 21.054], [6.083, 1.881, 21.345], [6.24, 2.075, 19.184], [8.816, 1.343, 18.199], [3.422, 7.127, 22.446], [3.42, 3.628, 22.444], [0.256, 1.254, 17.519], [9.916, 7.127, 20.854], [4.72, 8.878, 22.817], [0.868, 5.398, 19.218], [2.277, 5.378, 22.866], [7.818, 4.75, 13.28], [5.12, 0.006, 17.791], [8.676, 7.128, 22.445], [7.53, 8.884, 22.871], [3.371, 2.255, 18.973], [4.933, 3.611, 18.668], [1.028, 3.124, 17.02], [4.669, 7.129, 20.861], [9.972, 5.376, 22.811], [4.669, 3.628, 20.862], [1.949, 3.63, 21.049], [9.972, 8.874, 22.813], [5.298, 6.868, 12.109], [1.928, 0.166, 17.492], [0.73, 8.482, 19.197], [3.504, 8.565, 18.894], [7.056, 0.405, 18.294], [7.39, 10.287, 16.297], [7.198, 7.132, 21.061], [8.416, 3.01, 14.58], [6.046, 5.678, 13.446], [9.943, 9.687, 17.03], [7.443, 9.067, 19.044], [6.162, 5.151, 19.122], [0.748, 2.008, 19.287], [6.494, 9.405, 13.345], [8.619, 4.148, 18.449], [3.335, 5.126, 18.473], [5.924, 7.253, 17.394], [4.784, 4.26, 14.049], [2.068, 9.757, 14.574], [0.211, 7.01, 14.776], [2.001, 4.624, 14.985]]}, "structure_after_r2SCAN": {"cell_angstrom": [10.5, 10.5, 28.0], "elements": "Si O Si Si Si O O O O Si O O Si O O O O O Si O O Si O O Si Si O Si O Si O O O O Si O O Si O Si O O O Si Si O Si Si Si O Si O O O Si O O O O O O O O Si O O O O O Si O O Hf O Hf O O O O O O Hf O O O Hf Hf O Hf O O Hf Hf Hf O O Hf O Hf O O Hf Hf Hf O Hf O O O Hf O O Hf Hf Hf O O O O O O Hf O O Hf O O O O O O O O O O Hf O O Hf Hf O O O O Ra Ra O Ra O O O Ra", "tags": "00001001110001000001110011011001110110111000011011000011100110111100100022121212221221212222211121112112212222112212212112211122222111111211111111111111", "positions_angstrom": [[8.664, 9.329, 6.122], [10.185, 8.838, 6.061], [7.684, 6.596, 5.975], [7.259, 2.282, 8.401], [8.925, 8.493, 11.059], [2.057, 10.131, 6.043], [5.978, 1.662, 7.607], [2.821, 5.448, 11.25], [3.037, 7.847, 11.69], [2.789, 2.377, 8.973], [9.453, 3.037, 5.128], [3.985, 9.291, 7.518], [4.941, 5.082, 6.148], [10.244, 0.115, 9.225], [10.035, 4.465, 7.377], [1.264, 8.725, 8.107], [8.048, 9.364, 7.642], [1.68, 3.224, 8.174], [7.469, 8.053, 8.442], [3.638, 10.298, 12.488], [3.694, 7.257, 9.386], [2.77, 0.556, 13.673], [6.226, 5.941, 5.632], [8.746, 0.332, 5.512], [5.228, 4.386, 9.098], [4.0, 6.578, 10.896], [8.416, 2.32, 7.286], [9.233, 0.802, 10.297], [4.158, 3.165, 9.201], [5.539, 1.998, 6.062], [4.389, 0.881, 5.791], [9.151, 9.786, 14.61], [10.378, 8.279, 10.382], [7.912, 1.457, 9.647], [3.386, 0.126, 6.833], [2.182, 2.014, 10.428], [0.555, 4.972, 9.824], [2.026, 5.938, 5.996], [8.689, 10.113, 11.296], [3.27, 9.339, 11.201], [6.722, 3.693, 8.991], [6.88, 1.986, 5.139], [7.811, 8.13, 5.374], [4.512, 8.522, 8.82], [0.859, 4.606, 8.291], [10.096, 1.841, 11.196], [1.133, 2.196, 11.627], [1.22, 8.806, 6.485], [1.262, 5.13, 11.273], [5.105, 5.344, 10.354], [9.922, 4.499, 5.748], [8.8, 5.603, 5.353], [1.813, 5.718, 7.597], [5.887, 7.891, 8.301], [8.703, 10.773, 15.786], [1.132, 3.733, 12.109], [0.383, 6.126, 12.163], [4.932, 5.23, 7.752], [3.539, 5.602, 5.53], [1.941, 9.866, 10.433], [3.827, 1.52, 14.437], [0.9, 5.006, 5.232], [4.545, 9.52, 10.15], [0.744, 9.343, 9.497], [7.826, 8.029, 9.984], [9.355, 1.778, 15.508], [4.967, 3.49, 5.838], [1.839, 7.519, 5.743], [1.572, 1.368, 12.933], [8.409, 1.913, 5.715], [7.998, 6.759, 7.59], [3.024, 1.074, 8.076], [5.752, 6.051, 21.24], [6.864, 4.301, 20.949], [3.215, 0.747, 18.624], [9.585, 0.799, 20.752], [8.457, 7.438, 17.737], [7.194, 2.552, 22.763], [6.04, 7.369, 14.744], [4.386, 2.549, 22.715], [9.584, 4.294, 20.747], [3.088, 0.798, 22.338], [4.45, 3.788, 16.6], [1.616, 0.798, 20.946], [6.866, 0.803, 20.95], [0.506, 9.045, 15.494], [0.5, 2.548, 21.228], [1.535, 7.928, 16.786], [0.502, 9.548, 21.231], [1.944, 9.549, 22.761], [1.943, 2.551, 22.754], [8.34, 4.298, 22.336], [0.502, 6.047, 21.229], [9.477, 6.251, 13.462], [7.055, 3.779, 15.892], [9.92, 4.57, 14.489], [5.753, 9.553, 21.238], [6.784, 2.187, 13.811], [9.004, 8.847, 18.785], [8.527, 7.776, 12.43], [4.336, 0.801, 20.755], [1.968, 7.732, 18.659], [1.565, 4.294, 18.665], [8.339, 0.801, 22.338], [7.196, 6.05, 22.765], [5.224, 2.948, 14.959], [9.638, 2.549, 22.708], [4.386, 6.05, 22.714], [1.614, 7.798, 20.947], [5.75, 2.552, 21.238], [5.956, 2.731, 19.079], [8.561, 1.929, 18.059], [3.088, 7.798, 22.339], [3.086, 4.298, 22.338], [0.015, 1.881, 17.405], [9.583, 7.797, 20.748], [4.386, 9.548, 22.711], [0.598, 6.056, 19.141], [1.943, 6.048, 22.76], [7.712, 5.099, 13.321], [4.861, 0.685, 17.63], [8.342, 7.799, 22.339], [7.196, 9.555, 22.765], [3.076, 2.906, 18.881], [4.63, 4.254, 18.508], [0.752, 3.734, 16.935], [4.335, 7.799, 20.754], [9.638, 6.047, 22.704], [4.335, 4.299, 20.756], [1.615, 4.3, 20.943], [9.638, 9.544, 22.707], [5.251, 7.063, 11.955], [1.679, 0.818, 17.389], [0.495, 9.131, 19.129], [3.27, 9.219, 18.756], [6.795, 1.065, 18.198], [7.155, 10.801, 16.229], [6.864, 7.802, 20.955], [8.274, 3.353, 14.492], [5.924, 5.999, 13.422], [9.683, 10.137, 17.015], [7.17, 9.734, 18.957], [5.823, 5.8, 19.009], [0.423, 2.659, 19.19], [6.475, 9.777, 13.228], [8.303, 4.776, 18.359], [3.034, 5.718, 18.265], [5.638, 8.014, 17.336], [4.677, 4.532, 13.943], [1.995, 9.958, 14.586], [0.071, 7.364, 14.654], [2.017, 5.163, 14.97]]}, "run_times": ["melt and quench of 2 cells with the learned potential PET-MAD, 64 runs (152 atoms): 1,861 to 4,522 s each on 4 vCPUs (AMD EPYC, Intel Xeon).", "r²SCAN relaxation, 128 runs (152 atoms): 225 to 1,373 s each on 16 vCPUs (AMD EPYC, Intel Xeon).", "HSE06 single point, 4 runs (152 atoms): 377 to 443 s each on 16 vCPUs (AMD EPYC)."]}